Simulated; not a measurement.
{"formula": "Ti6Fe5Rh", "space_group": "Cmmm", "property": "magnetic ground state among collinear orders", "method": {"name": "r²SCAN", "program": "dft", "known_error": "On metals of V to Ni other than oxides and halides in our tests, it told rightly whether a magnet has a net moment or is an antiferromagnet in 82 of 96, made strong magnets' net moments 14% too large on average, and gave moments to 13 of 22 that have no magnetic order. Its competing phases and elements may have used any of our builds. Put on one zero, their energies agreed within 0.13 meV per atom in nine of ten, but about one magnetic run in fifty ended in another state."}, "notes": ["The moments are spins alone, and a site's is that within a sphere whose radius is about 0.4 of its atom's shortest bond.", "A label such as Ti1 counts that element's sites, in the structure's order.", "The polarisation is averaged over about 0.1 eV.", "Moments that are too large can reverse the polarisation's sign, as they do in iron.", "r²SCAN puts the magnetic metals Cr, Fe and Co too low in energy beside many of their compounds, so one that has been made can seem unstable, most of all where that element is among its competing phases.", "In our tests r²SCAN made most magnetic metals' net moments too large, a few by over half. A weak moment can be several times too large, and even a large one may not be real."], "caution": "Some of these results are doubtful; see the notes after them.", "structure": {"cell": {"a": 4.232, "b": 12.685, "c": 5.982}, "sites": [["Ti", "4k", 0, 0, 0.2417], ["Ti", "8n", 0, 0.3298, 0.2471], ["Fe", "2b", 0.5, 0, 0], ["Fe", "4i", 0, 0.1662, 0], ["Fe", "4j", 0, 0.1665, 0.5], ["Rh", "2c", 0.5, 0, 0.5]], "relaxed_in": "r²SCAN", "starting_structure": "a calculated one from the Alexandria database"}, "values": {"magnetic_order": "ferrimagnetic", "kind_of_order_is_decided_in_this_method": true, "net_moment_μB_per_formula_unit": 1.21, "magnetisation_T": 0.088, "site_moments_μB": {"Ti1": -0.56, "Ti2": -0.59, "Fe1": 1.34, "Fe2": 1.32, "Fe3": 1.3, "Rh": 0.13}, "spin_polarisation_at_fermi_level_percent": 49, "list_of_orders": [{"order": "the ground state's order (spins opposed in all of the Fe2–Ti2 pairs at 2.55 Å and all of the Fe2–Ti1 pairs at 2.56 Å)", "energy_meV_per_magnetic_atom": 0}, {"order": "spins opposed in none of the Fe2–Ti2 pairs at 2.55 Å and all of the Fe2–Ti1 pairs at 2.56 Å (0.2 μB on Ti and 0.8 to 1.1 μB on Fe)", "energy_meV_per_magnetic_atom": 46}, {"order": "no moments", "energy_meV_per_magnetic_atom": 62}]}, "ground_state": {"method": "r²SCAN", "program": "dft", "energy_above_hull_meV_per_atom": 10}, "notes_on_the_results": {"notes": ["By their coarse meshes of k-points, the list's energies can be several meV off.", "This is the lowest state found from 93 collinear starts. The list's distances and energies, per Fe, are from rougher runs with fewer k-points, on the structure relaxed from parallel spins. Some spins of a parallel start turned over by themselves, so there is no relaxed parallel state to compare with."]}}